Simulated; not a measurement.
{"formula": "ScHf2TaCo8", "space_group": "R3m", "property": "orbital make-up of the electronic states", "method": {"name": "r²SCAN, with Löwdin's projections of the states", "program": "our DFT code", "known_error": "In our tests on 61 crystals, our DFT code and VASP agreed within 0.05 eV on a centre and 1 point on a share nine times in ten, but another choice of orbitals often changes a share by 10 to 60% of itself, and typically moves a centre by 0.1 eV, or by 0.3 for an early metal's d and 0.7 for a metal's p."}, "notes": ["Our DFT code projects the states on free atoms' orbitals, made orthogonal by Löwdin's method, and our own script averages over energy, so counts and shares are approximate.", "A shell's centre is the mean energy of the middle 80% of its filled states, over all its element's atoms, and its marks are the means around their 10% and 90% points. Its count includes its share of the bonds, so a formally empty shell has one too.", "Energies are from the Fermi level, and states are counted down to −12 eV, or −17 for Sc 3d, Hf 5d and Ta 5d. A shell may have gaps between its marks, so its centre is a mean and needn't be a level. Weight in a distant band can pull a mark far out, and the centre too.", "Densities of states are of both spins, and are converged to about 5%, except beside narrow peaks and in dips. Those at the Fermi level are averaged over about 0.1 eV, so beside a steep edge they take in its tail.", "The rest of the states lies in shells that aren't named, such as most elements' outer s, or in no orbital, as between the atoms. Most metals' empty p shells aren't projected on, so their neighbours' counts and shares take in part of that weight.", "The d shell of Sc is wide enough to take in part of the neighbours' states, so its weight in the filled states and at the Fermi level can be too high.", "These states are calculated without spin–orbit coupling, which would split Hf 5d and Ta 5d.", "The remaining notes are on the crystal's structure and ground state.", "r²SCAN puts the magnetic metals Cr, Fe and Co too low in energy beside many of their compounds, so one that has been made can seem unstable, most of all where that element is among its competing phases.", "r²SCAN can give a metal moments that are too large, or that the real one lacks, and can choose the wrong order."], "structure": {"cell": {"a": 4.842, "c": 23.708}, "sites": [["Sc", "3a", 0, 0, 0], ["Hf", "3a", 0, 0, 0.1249], ["Hf", "3a", 0, 0, 0.503], ["Ta", "3a", 0, 0, 0.6278], ["Co", "3a", 0, 0, 0.3136], ["Co", "3a", 0, 0, 0.8135], ["Co", "9b", 0.1662, 0.8338, 0.8975], ["Co", "9b", 0.167, 0.833, 0.3963]], "relaxed_in": "r²SCAN", "starting_structure": "a calculated one, made by putting other elements into a structure from the Materials Project or the Crystallography Open Database and relaxing it with the learned potential PET-OMat"}, "values": {"filled_shells": {"Sc 3d": {"electrons_per_atom": 2.0, "centre_eV": -2.47, "lower_mark_eV": -4.9, "upper_mark_eV": -0.5}, "Hf 5d": {"electrons_per_atom": 3.2, "centre_eV": -2.82, "lower_mark_eV": -5.1, "upper_mark_eV": -0.7}, "Ta 5d": {"electrons_per_atom": 4.1, "centre_eV": -2.73, "lower_mark_eV": -4.8, "upper_mark_eV": -0.6}, "Co 3d": {"electrons_per_atom": 7.8, "centre_eV": -2.56, "lower_mark_eV": -4.3, "upper_mark_eV": -0.8}}, "states_at_the_fermi_level_per_eV_per_atom": 0.52, "mean_states_per_eV_per_atom_in_ranges_from_the_fermi_level": {"−1.5 to 0 eV": 0.88, "−0.3 to 0 eV": 0.78, "0 to 0.3 eV": 0.56, "0 to 1.5 eV": 1.21}, "shares_at_the_fermi_level_percent": {"Co 3d": 54, "Hf 5d": 13, "Ta 5d": 13, "Sc 3d": 5, "the rest": 15}, "states_at_the_fermi_level_per_eV_per_atom_of_its_element": {"Sc 3d": 0.28, "Hf 5d": 0.41, "Ta 5d": 0.79, "Co 3d": 0.42}}, "ground_state": {"method": "r²SCAN", "program": "our DFT code", "energy_above_hull_meV_per_atom": 50, "magnetic_order": "ferromagnetic"}, "notes_on_the_results": {"notes": ["Within 1.5 eV of the Fermi level the density of states, per eV and atom and averaged over about 0.1 eV, is highest (1.70) at +0.70 eV. Within 1.5 eV of the Fermi level it is lowest (0.51) at +0.05 eV."]}, "run_times": {"this_property": ["Our DFT code, r²SCAN single point with density of states (12 atoms, 9×9×9 k-mesh, 16×16×16 k-mesh for the density of states, spin-polarised): 3.5 min on 16 vCPUs (AMD EPYC)."]}}